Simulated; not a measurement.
{"formula": "RbLaCdTe3", "space_group": "Cmcm", "property": "orbital make-up of the electronic states", "method": {"name": "r²SCAN+rVV10, with Löwdin's projections of the states", "program": "our DFT code", "known_error": "In our tests on 61 crystals, our DFT code and VASP agreed within 0.05 eV on a centre and 1 point on a share nine times in ten, but another choice of orbitals often changes a share by 10 to 60% of itself, and typically moves a centre by 0.1 eV, or by 0.3 for an early metal's d and 0.7 for a metal's p."}, "notes": ["Our DFT code projects the states on free atoms' orbitals, made orthogonal by Löwdin's method, and our own script averages over energy, so counts and shares are approximate.", "A shell's centre is the mean energy of the middle 80% of its filled states, over all its element's atoms, and its marks are the means around their 10% and 90% points. Its count includes its share of the bonds, so a formally empty shell has one too.", "In our tests against measurement (in arXiv:1505.05245 and arXiv:2007.11150), r²SCAN put the d states of Zn and Cd 1.6 to 3.2 eV too high.", "Energies are from the valence-band top, and states are counted down to −12 eV, or −17 for Rb 4p, La 5d, Cd 4d, Te 5s and Te 5p. A shell may have gaps between its marks, so its centre is a mean and needn't be a level. Weight in a distant band can pull a mark far out, and the centre too.", "The shares of the highest filled and the lowest empty state are means over any states that are degenerate with them. Those within 0.3 eV can differ, since a flatter band nearby can outweigh that state.", "The rest of the states lies in shells that aren't named, such as most elements' outer s, or in no orbital, as between the atoms. At the lowest empty state it is so large that the named shells are a poor description. Most metals' empty p shells aren't projected on, so their neighbours' counts and shares take in part of that weight.", "The d shell of La is wide enough to take in part of the neighbours' states, so its weight in the filled states can be too high.", "The f shell of La is empty in the free atom, so its count is mixed in from other states, and its weight in the filled states depends much on the projection.", "r²SCAN puts the empty f levels of La too low, so their share of the lowest empty states can be too high.", "These states are calculated without spin–orbit coupling, which would split Rb 4p and Te 5p.", "The remaining notes are on the crystal's structure and ground state.", "The gap in r²SCAN+rVV10 is typically 20 to 30% too narrow, by our tests.", "With spin–orbit coupling a gap in r²SCAN+rVV10 is usually too narrow, so it needn't be nearer the real one than the gap without."], "values": {"filled_shells": {"Rb 4p": {"electrons_per_atom": 6.0, "centre_eV": -10.88, "lower_mark_eV": -11.1, "upper_mark_eV": -10.5}, "La 5d": {"electrons_per_atom": 1.9, "centre_eV": null, "lower_mark_eV": null, "upper_mark_eV": -0.9}, "La 4f": {"electrons_per_atom": 0.2, "centre_eV": -0.79, "lower_mark_eV": -3.0, "upper_mark_eV": -0.2}, "Cd 4d": {"electrons_per_atom": 10.0, "centre_eV": -8.29, "lower_mark_eV": -8.8, "upper_mark_eV": -8.1}, "Te 5s": {"electrons_per_atom": 1.8, "centre_eV": -10.06, "lower_mark_eV": -10.9, "upper_mark_eV": -7.9}, "Te 5p": {"electrons_per_atom": 4.8, "centre_eV": -1.45, "lower_mark_eV": -3.1, "upper_mark_eV": -0.5}}, "shares_within_0.3_eV_of_the_valence_band_top_percent": {"Te 5p": 90, "La 4f": 5, "La 5d": 2, "Cd 4d": 1, "the rest": 2}, "shares_within_0.3_eV_of_the_conduction_band_bottom_percent": {"La 5d": 60, "Te 5p": 11, "La 4f": 6, "Te 5s": 1, "the rest": 21}, "shares_of_the_highest_filled_state_percent": {"Te 5p": 90, "La 4f": 7, "Cd 4d": 1, "the rest": 2}, "shares_of_the_lowest_empty_state_percent": {"La 5d": 33, "Te 5p": 15, "Te 5s": 9, "the rest": 44}}, "structure": {"cell": {"a": 4.642, "b": 15.897, "c": 12.172}, "sites": [["Rb", "4c", 0, 0.2498, 0.25], ["La", "4a", 0, 0, 0], ["Cd", "4c", 0, 0.5371, 0.25], ["Te", "4c", 0, 0.9278, 0.25], ["Te", "8f", 0, 0.3653, 0.558]], "relaxed_in": "r²SCAN+rVV10", "starting_structure": "a calculated one, made by putting other elements into a structure from the Materials Project or the Crystallography Open Database and relaxing it with the learned potential PET-OMat"}, "ground_state": {"method": "r²SCAN+rVV10", "program": "our DFT code", "energy_above_hull_meV_per_atom": 0, "magnetic_order": "none"}, "notes_on_the_results": {"notes": ["Part of La 5d lies far down, among the s bands, which pull its lower mark down to −8.7 eV, and can pull its centre too, which comes out at −2.32 eV, so neither is given as a value.", "The highest energy at which Rb 4p holds most of the states is −10.74 eV, with no empty range between that and the next filled states."]}, "run_times": {"this_property": ["Our DFT code, r²SCAN+rVV10 single point with density of states (12 atoms, 108 k-points, 845-point k-mesh for the density of states): 90 s on 16 vCPUs (Intel Xeon)."]}}